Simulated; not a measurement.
{"formula": "Li2CaNb2O7", "space_group": "Imm2", "property": "spin–orbit splittings at the band edges", "method": {"name": "r²SCAN with spin–orbit coupling", "program": "dft", "known_error": "In our tests on 11 semiconductors with no atom heavier than tellurium, r²SCAN's split-off energies were typically 5% under the measured ones (in Carrier and Wei, arXiv:cond-mat/0403409), while its gaps are usually too narrow, and its spin splittings have had only one test against measurement (Sakano et al., arXiv:1205.3005)."}, "notes": ["The bands, and so the gap, were made self-consistent with spin–orbit coupling, with no atom moved.", "Coordinates of k are in the reciprocal axes of the conventional cell.", "The remaining notes are on the crystal's structure and ground state.", "The gap in r²SCAN is typically 20 to 30% too narrow, by our tests."], "structure": {"cell": {"a": 3.916, "b": 17.83, "c": 4.018}, "sites": [["Li", "4d", 0, 0.2533, 0], ["Ca", "2a", 0, 0, 0.415], ["Nb", "4d", 0, 0.3855, 0.4672], ["O", "2b", 0, 0.5, 0.5395], ["O", "4d", 0, 0.1021, 0.0133], ["O", "4d", 0, 0.281, 0.5058], ["O", "4d", 0, 0.3956, 0.004]], "relaxed_in": "r²SCAN", "starting_structure": "a calculated one from the Alexandria database"}, "values": {"r²SCAN_gap_without_the_coupling_eV": 2.8, "r²SCAN_gap_with_the_coupling_eV": 2.8, "valence_top_at": "zone-boundary point k = (0.5, 0, 0.5)", "conduction_bottom_at": "near k = (0.01, 0.99, 0)", "valence_spin_splitting_meV": 0, "valence_spin_splitting_coefficient_α_eV_Å": "under 0.05", "conduction_spin_splitting_meV": 5, "conduction_spin_splitting_coefficient_α_eV_Å": 0.14}, "ground_state": {"method": "r²SCAN", "program": "dft", "energy_above_hull_meV_per_atom": 39, "magnetic_order": "none"}, "notes_on_the_results": {"notes": ["Without the coupling, neither edge is a threefold level that lies clear of the other bands, so no split-off energy is given.", "Spins at the valence edge: the band's two branches lie within 1 meV of each other. Near the zone-boundary point k = (0.5, 0, 0.5) they have no splitting that is linear in k, or one with a coefficient under 0.05 eV Å.", "Spins at the conduction edge: the band's two branches lie 4.7 meV apart. The edge lies 0.017 Å⁻¹ from the zone-boundary point k = (0, 1, 0), where time reversal makes them meet, and 1.0 meV lower than the band there. Near that point they part by 2αk, with a linear coefficient α of 0.14 eV Å along [1 0 0] and next to nothing across it. The spins keep mostly to one axis, along [0 1 0]. Their component along it makes up 98% of their squared length, with each direction of k weighted by its splitting squared. Rashba's pattern makes up 37% of the spins' squared length, with the same weights."]}, "run_times": {"this_property": ["r²SCAN+SOC single point with band energies (12 atoms, 64 k-points, with a search for the band edges over many further k-points): 21 s on 16 vCPUs (Intel Xeon)."]}}